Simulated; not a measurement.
{"formula": "Y2ZrPd3Al3", "space_group": "Amm2", "property": "relaxed structure and formation energy", "method": {"name": "r²SCAN", "program": "dft", "known_error": "On alloys and other crystals with few anions or none in our tests, it missed measured formation enthalpies by 0.05 eV per atom and volumes by 1.5% on average. Its competing phases and elements may have used any of our builds. Put on one zero, their energies agreed within 0.13 meV per atom in nine of ten, but about one magnetic run in fifty ended in another state."}, "notes": ["A learned potential took the relaxation's first steps, and DFT finished it. No distortion of lower symmetry was looked for, except any that an order of spins or orbitals brings, so the crystal may be unstable against one.", "The hull is built from a list of measured and predicted phases of these elements, in the same method. Most of those were relaxed by a learned potential and then loosely by DFT, which in a few left the potential's cell as it was.", "In our tests the cohesive energies of 22 transition metals missed by 0.4 eV per atom on average, and a compound carries its elements' errors in proportion.", "The states at the Fermi level are averaged over about 0.1 eV.", "A label such as Pd1 counts that element's sites, in the structure's order.", "Our list of phases has no other structure of this formula, so none was compared."], "values": {"formation_energy_eV_per_atom": -0.851, "energy_above_hull_meV_per_atom": 26, "cohesive_energy_eV_per_atom": 4.96, "band_gap_eV": 0.0, "states_at_fermi_level_per_eV_per_atom": 0.63, "unenhanced_sommerfeld_coefficient_mJ_per_K2_per_mol_of_atoms": 1.48, "density_g_per_cm3": 6.45, "volume_Å3_per_atom": 19.14, "magnetic_order": "none", "dimensions_of_bonding": 3, "is_polar": true, "nearest_neighbours_Å": {"Pd–Al": 2.57, "Zr–Pd": 2.82, "Y–Pd": 2.92}, "neighbours": {"Y": "5 Pd (4 at 2.92 and 1 at 3.03 Å) and 6 Al (2 at 3.13, 2 at 3.23 and 2 at 3.27 Å)", "Zr": "5 Pd (4 at 2.82 and 1 at 2.98 Å) and 6 Al (2 at 3.07 and 4 at 3.18 Å)", "Pd1": "6 Al (4 at 2.57 and 2 at 2.65 Å), 1 Zr at 2.98 Å and 2 Y at 3.03 Å", "Pd2": "3 Al (1 at 2.72, 1 at 2.73 and 1 at 2.95 Å), 2 Zr at 2.82 Å and 4 Y at 2.92 Å", "Al1": "4 Pd (2 at 2.65 and 2 at 2.73 Å), 2 Zr at 3.07 Å, 2 Al at 3.14 Å and 4 Y at 3.23 Å", "Al2": "4 Pd (2 at 2.57, 1 at 2.72 and 1 at 2.95 Å), 2 Al at 3.00 and 3.14 Å, 4 Y (2 at 3.13 and 2 at 3.27 Å) and 2 Zr at 3.18 Å"}, "shortest_distances_of_other_pairs_Å": {"Y–Y": 3.76, "Zr–Zr": 3.76, "Pd–Pd": 3.76, "Y–Zr": 3.79}, "lowest_mixture_of_other_formulas": [{"formula": "YPdAl", "space_group": "Pnma", "share_of_atoms": 0.667, "formation_energy_eV_per_atom": -0.916, "structure_is_from": "the Materials Project"}, {"formula": "ZrPdAl", "space_group": "P-62c", "share_of_atoms": 0.333, "formation_energy_eV_per_atom": -0.801, "structure_is_by_analogy": true}], "energy_above_that_mixture_meV_per_atom": 26}, "structure": {"cell": {"a": 3.758, "b": 12.608, "c": 7.271}, "sites": [["Y", "4d", 0, 0.2067, 0], ["Zr", "2a", 0, 0, 0.3789], ["Pd", "2a", 0, 0, 0.7881], ["Pd", "4e", 0.5, 0.1596, 0.2971], ["Al", "2b", 0.5, 0, 0.0442], ["Al", "4e", 0.5, 0.1189, 0.6645]], "relaxed_in": "r²SCAN", "before_relaxation": {"source": "a calculated one, made by putting other elements into a structure from the Materials Project or the Crystallography Open Database and relaxing it with the learned potential PET-OMat", "space_group": "Amm2", "cell": {"a": 3.727, "b": 12.78, "c": 7.329}, "sites": [["Y", "4d", 0, 0.2055, 0], ["Zr", "2a", 0, 0, 0.3853], ["Pd", "2a", 0, 0, 0.7922], ["Pd", "4e", 0.5, 0.1602, 0.2982], ["Al", "2b", 0.5, 0, 0.0493], ["Al", "4e", 0.5, 0.1193, 0.6631]]}}, "notes_on_the_results": {"notes": ["The formation energy is relative to hcp Y (ferromagnetic in r²SCAN, unlike the real metal; the moments lower that metal by about 40 meV per Y atom), ω-Zr (lower in r²SCAN than its usual form), fcc Pd (ferromagnetic in r²SCAN, unlike the real metal; the moments lower that metal by about 10 meV per Pd atom) and fcc Al.", "No lower state came from starting with parallel spins."]}, "run_times": {"relaxation_and_ground_state": ["The learned potential PET-MAD, first guess at the structure, which DFT may not use (9 atoms): 9 s on 4 vCPUs (Intel Xeon).", "r²SCAN single point, 4 runs (9 atoms): from 15 s (180 k-points, light settings) to 37 s (540 k-points) on 4 vCPUs (Intel Xeon), summing to 1.7 min.", "r²SCAN single point (9 atoms, 180 k-points, spin-polarised, light settings): 9 s on 16 vCPUs (AMD EPYC).", "r²SCAN relaxation, 2 runs (9 atoms): 41 s (210 k-points, 6 steps) and 91 s (540 k-points, 7 steps) on 4 vCPUs (Intel Xeon).", "r²SCAN single point with band energies (9 atoms, 256 k-points, bands at 226 k-points): 74 s on 4 vCPUs (Intel Xeon Platinum 8259CL).", "Together these used 24 vCPU-minutes."]}}